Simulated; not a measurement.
{"material": "amorphous SiO₂/largely crystalline HfO₂ with an oxide layer of 75% Sr and 25% Y", "family": "dipole layers between amorphous silica and largely crystalline hafnia", "design": {"dopant": "Y", "codopant": "Sr", "share": 75}, "added_cations_1e14_per_cm2": {"Sr": 5.44, "Y": 1.81}, "method": "Learned potentials made this structure. NEP89 quenched the two films, and PET-MAD relaxed them, and then, with every mass set to 25 u, melted the middle of the stack at 5000 K, held it at 3200 K for 4.5 ps, cooled it to 1400 K in 9 ps and then to 100 K, and relaxed it. r²SCAN at 500 eV (PAW, Γ point, dipole correction) then relaxed it for up to 12 steps, towards 0.12 eV/Å. Atoms tagged 0 stayed where the potentials put them, and those tagged 2 moved as one body. The undoped stacks' and crystalline oxides' values were calculated beforehand in the DFT code, with the same PAW files. A threshold shift is the vacuum step of a blank, which is the same stack with a layer of HfO₂, less this stack's.", "check_against_measurements": "This method missed its check: for six elements, differences between mean shifts were 0.32 V off, where 0.25 was allowed and predicting no change gives 0.44. That supports a large change's direction, and not its size. The other quantities are unchecked. Measured with Sr alone, in other stacks: the most negative of five caps of unknown dose (Kirsch et al., Applied Physics Letters, 2008), whose shifts were 0.25 to 0.6 V in size (Sivasubramani et al., VLSI Symposium 2007). Measured with Y alone, in other stacks: −0.14 V for 0.1 nm of its oxide, and −0.22 V for 0.7 nm (Zheng et al., IEEE Transactions on Electron Devices, 2022).", "limits": "There is no silicon channel, gate metal or fixed charge, and the layer was put at the interface by hand. The potentials have no explicit long-range electrostatics. PET-MAD's energies favour large dipoles more than r²SCAN's do, so it probably exaggerates differences between layers. The slab's free faces can set its gap. The melt's height is fixed by an assumed volume for each oxide, which the added thickness mostly repeats.", "note": "This is one small glass. Its step scatters from glass to glass by 0.6 to 1.2 V, depending on the layer, so only the mean of many is a prediction. A state's shares are as the DFT code divides it among the atoms, and another division would give other shares.", "zero_of_the_shifts": "The blank only adds HfO₂ to HfO₂, which should shift nothing, yet its vacuum step lies 0.26 ± 0.05 V from that of the stack with no layer, for an unknown cause. So the zero of these shifts is unsure by about that much, and those from the blank were mostly more negative than the measured ones.", "threshold_shift_of_all_cells_V": {"mean": -1.021, "standard_error": 0.069, "cells": 126, "mean_from_the_stack_with_no_layer": -0.76}, "r2SCAN": {"vacuum_step_hafnia_less_silica_eV": -0.189, "slab_gap_eV": 3.838, "highest_filled_state_shares": {"Si": 0.0, "O": 0.95, "Hf": 0.05, "Sr": 0.0, "Y": 0.0}, "lowest_empty_state_shares": {"Si": 0.16, "O": 0.67, "Hf": 0.03, "Sr": 0.1, "Y": 0.04}, "threshold_shift_V": -1.743, "largest_force_left_eV_per_angstrom": 0.108, "dopants": {"Sr": {"effective_coordination_number": 5.4, "oxygen_bond_angstrom": 2.549, "share_of_its_oxygens_on_Si": 0.61, "share_of_its_oxygens_on_Hf": 0.52}, "Y": {"effective_coordination_number": 4.53, "oxygen_bond_angstrom": 2.203, "share_of_its_oxygens_on_Si": 0.67, "share_of_its_oxygens_on_Hf": 0.33}}, "Si_O_Si_bridges": 41, "oxygens_on_one_Si": 14, "O_O_bonds": 0}, "structure_from_the_learned_potentials": {"cell_angstrom": [10.5, 10.5, 29.0], "elements": "Si O O O O Si Si O O O Si O Si O O Si Si O Si Si O O O O O O O Si O O Si O O O O O O O Si O Si Si O O Si O Si O O O O Si O O O O Si O O O Si O O Si O O Si O O Si Si Si O Hf Hf O O O O O O O O Hf O Hf O O O O O Hf O Hf O Hf O O O O O Hf Hf O O Hf Hf O O O O O Hf Hf O O O O Hf Hf O O O O Hf Hf O O O O Hf Hf O O Hf Hf O Hf Hf O O O Hf O Sr Sr Sr O O Y Sr O O Sr Sr O Y O O O O", "tags": "00000101101101110010101010110010110000110110010101101101111000011010010022122212111111222121212112212111221211122211112212211211122222211221221111111111111111111", "positions_angstrom": [[2.89, 8.423, 5.721], [7.888, 6.806, 6.069], [8.286, 2.009, 7.048], [9.665, 8.575, 5.573], [4.387, 8.602, 5.146], [7.037, 3.238, 16.581], [6.776, 9.222, 8.603], [3.997, 3.221, 9.806], [7.09, 7.672, 12.051], [8.072, 8.752, 7.739], [1.093, 9.337, 12.932], [1.79, 5.396, 12.187], [1.938, 3.24, 6.788], [6.939, 10.402, 9.668], [10.061, 10.044, 12.942], [9.181, 5.262, 9.786], [1.843, 8.073, 8.262], [3.144, 2.26, 6.308], [6.132, 5.754, 15.199], [1.388, 6.0, 6.263], [6.055, 2.05, 10.535], [4.971, 0.527, 5.556], [3.968, 7.572, 13.325], [1.742, 9.541, 5.364], [9.369, 3.616, 9.894], [8.966, 5.626, 8.258], [7.8, 5.616, 10.565], [10.029, 1.211, 12.692], [0.643, 9.047, 7.721], [0.4, 2.81, 6.484], [10.281, 2.24, 9.95], [2.182, 4.626, 6.025], [2.092, 10.017, 11.818], [0.937, 1.637, 13.349], [7.006, 9.18, 5.311], [5.868, 2.868, 6.0], [1.496, 6.551, 7.794], [10.315, 5.756, 5.965], [2.854, 10.038, 10.383], [6.479, 7.849, 9.482], [8.16, 8.385, 6.144], [5.932, 0.408, 10.856], [6.258, 0.183, 12.378], [10.125, 0.452, 6.093], [8.85, 5.644, 6.634], [9.678, 1.3, 11.09], [0.329, 9.528, 6.183], [2.308, 8.628, 9.719], [4.987, 1.571, 8.06], [9.773, 5.604, 12.978], [0.631, 7.807, 12.461], [9.874, 1.693, 7.065], [2.587, 0.909, 9.498], [7.198, 4.746, 15.977], [2.157, 7.042, 5.286], [5.293, 5.945, 10.987], [6.61, 6.815, 10.747], [1.234, 2.732, 10.557], [7.017, 3.204, 18.256], [5.635, 9.435, 7.476], [4.702, 1.822, 6.467], [6.578, 3.609, 8.362], [3.113, 8.473, 7.338], [0.438, 6.212, 12.005], [5.55, 2.604, 16.31], [1.97, 3.516, 8.373], [2.515, 2.555, 9.579], [10.328, 1.296, 8.55], [8.047, 4.34, 6.17], [5.434, 2.698, 9.167], [7.188, 3.207, 6.892], [5.518, 9.542, 5.862], [3.496, 2.086, 22.027], [10.496, 0.616, 23.42], [1.702, 7.556, 18.418], [6.992, 2.086, 22.031], [5.241, 4.573, 23.796], [5.247, 7.015, 23.847], [5.358, 8.624, 20.237], [5.248, 9.823, 23.793], [8.683, 0.576, 19.618], [1.62, 9.439, 14.439], [6.574, 0.305, 17.786], [3.508, 10.001, 19.639], [1.966, 2.832, 16.361], [10.431, 4.788, 19.78], [10.493, 4.614, 21.84], [10.49, 7.337, 22.034], [0.001, 9.865, 21.835], [8.459, 8.524, 20.253], [1.748, 9.82, 23.791], [6.701, 9.233, 16.476], [3.493, 4.615, 21.841], [3.737, 4.867, 19.83], [10.494, 2.089, 22.033], [7.132, 6.85, 19.733], [1.764, 8.649, 20.204], [3.494, 7.335, 22.037], [8.742, 4.574, 23.795], [8.831, 5.91, 19.403], [6.998, 7.333, 22.028], [1.762, 2.279, 18.384], [3.114, 4.644, 16.309], [1.786, 5.894, 19.554], [1.748, 1.762, 23.843], [3.497, 0.616, 23.418], [5.201, 2.142, 18.532], [8.74, 7.018, 23.854], [3.267, 8.715, 18.049], [4.966, 3.274, 20.195], [9.039, 3.3, 20.225], [3.5, 9.86, 21.836], [6.994, 5.867, 23.424], [8.742, 3.204, 22.322], [5.332, 5.954, 19.553], [3.51, 1.084, 17.982], [0.023, 3.618, 18.162], [8.422, 2.392, 16.417], [6.993, 0.618, 23.422], [8.744, 8.453, 22.319], [5.958, 5.099, 13.727], [1.742, 4.57, 23.795], [8.748, 9.826, 23.787], [6.962, 8.171, 18.2], [8.936, 2.298, 18.511], [1.743, 8.451, 22.319], [0.154, 8.731, 18.127], [0.079, 1.058, 17.999], [3.633, 3.755, 18.12], [5.242, 1.767, 23.849], [5.243, 3.206, 22.322], [5.247, 8.452, 22.32], [1.738, 7.012, 23.849], [6.995, 9.863, 21.838], [10.489, 5.866, 23.425], [6.914, 9.904, 19.653], [1.781, 3.392, 20.134], [1.745, 3.204, 22.319], [3.491, 5.865, 23.427], [2.015, 6.258, 16.758], [8.742, 1.766, 23.849], [6.995, 4.611, 21.84], [0.034, 10.053, 19.61], [8.273, 9.52, 15.444], [8.83, 7.791, 13.755], [3.681, 1.326, 15.311], [0.744, 3.846, 14.031], [3.124, 4.275, 14.39], [5.118, 9.688, 15.314], [3.946, 5.581, 12.656], [7.532, 3.744, 12.392], [5.231, 0.653, 19.912], [1.779, 0.629, 19.769], [3.252, 8.049, 15.552], [10.021, 0.601, 15.585], [6.682, 7.312, 15.105], [5.667, 8.771, 13.31], [4.475, 10.133, 10.608], [10.393, 6.107, 10.446], [8.923, 2.082, 13.466], [4.751, 5.825, 16.063]]}, "structure_after_r2SCAN": {"cell_angstrom": [10.5, 10.5, 29.0], "elements": "Si O O O O Si Si O O O Si O Si O O Si Si O Si Si O O O O O O O Si O O Si O O O O O O O Si O Si Si O O Si O Si O O O O Si O O O O Si O O O Si O O Si O O Si O O Si Si Si O Hf Hf O O O O O O O O Hf O Hf O O O O O Hf O Hf O Hf O O O O O Hf Hf O O Hf Hf O O O O O Hf Hf O O O O Hf Hf O O O O Hf Hf O O O O Hf Hf O O Hf Hf O Hf Hf O O O Hf O Sr Sr Sr O O Y Sr O O Sr Sr O Y O O O O", "tags": "00000101101101110010101010110010110000110110010101101101111000011010010022122212111111222121212112212111221211122211112212211211122222211221221111111111111111111", "positions_angstrom": [[2.89, 8.423, 5.721], [7.888, 6.806, 6.069], [8.286, 2.009, 7.048], [9.665, 8.575, 5.573], [4.387, 8.602, 5.146], [6.744, 3.06, 16.486], [6.776, 9.222, 8.603], [3.998, 3.215, 9.813], [7.035, 7.615, 12.023], [8.072, 8.752, 7.739], [1.116, 9.273, 12.932], [1.716, 5.348, 12.214], [1.938, 3.24, 6.788], [6.955, 10.401, 9.66], [10.124, 10.052, 12.947], [9.147, 5.245, 9.786], [1.843, 8.073, 8.262], [3.144, 2.26, 6.308], [6.02, 5.642, 15.128], [1.388, 6.0, 6.263], [6.045, 2.024, 10.532], [4.971, 0.527, 5.556], [3.879, 7.42, 13.26], [1.742, 9.541, 5.364], [9.355, 3.6, 9.894], [8.966, 5.626, 8.258], [7.751, 5.577, 10.538], [10.198, 1.205, 12.647], [0.643, 9.047, 7.721], [0.4, 2.81, 6.484], [10.286, 2.24, 9.939], [2.182, 4.626, 6.025], [2.135, 9.932, 11.822], [1.142, 1.603, 13.224], [7.006, 9.18, 5.311], [5.868, 2.868, 6.0], [1.496, 6.551, 7.794], [10.315, 5.756, 5.965], [2.867, 10.017, 10.378], [6.466, 7.843, 9.462], [8.16, 8.385, 6.144], [5.944, 0.386, 10.855], [6.254, 0.119, 12.37], [10.125, 0.452, 6.093], [8.85, 5.644, 6.634], [9.738, 1.262, 11.073], [0.329, 9.528, 6.183], [2.314, 8.618, 9.709], [4.987, 1.571, 8.06], [9.683, 5.554, 12.958], [0.577, 7.761, 12.488], [9.874, 1.693, 7.065], [2.577, 0.902, 9.522], [7.022, 4.577, 15.91], [2.157, 7.042, 5.286], [5.227, 5.93, 10.902], [6.56, 6.779, 10.708], [1.23, 2.756, 10.543], [6.717, 2.986, 18.147], [5.635, 9.435, 7.476], [4.702, 1.822, 6.467], [6.578, 3.609, 8.362], [3.113, 8.473, 7.338], [0.377, 6.167, 12.019], [5.237, 2.496, 16.17], [1.97, 3.516, 8.373], [2.514, 2.553, 9.582], [10.328, 1.296, 8.55], [8.047, 4.34, 6.17], [5.438, 2.693, 9.173], [7.188, 3.207, 6.892], [5.518, 9.542, 5.862], [3.206, 1.768, 21.882], [10.205, 0.298, 23.276], [1.431, 7.26, 18.268], [6.701, 1.767, 21.887], [4.95, 4.255, 23.652], [4.956, 6.696, 23.703], [5.136, 8.288, 20.098], [4.957, 9.504, 23.648], [8.422, 0.286, 19.52], [1.676, 9.403, 14.422], [6.379, 0.176, 17.698], [3.2, 9.733, 19.506], [1.696, 2.658, 16.208], [10.102, 4.507, 19.64], [10.202, 4.296, 21.695], [10.2, 7.019, 21.89], [-0.289, 9.547, 21.691], [8.171, 8.235, 20.109], [1.458, 9.502, 23.646], [6.544, 9.14, 16.369], [3.203, 4.296, 21.697], [3.436, 4.577, 19.711], [10.203, 1.77, 21.889], [6.798, 6.613, 19.57], [1.466, 8.345, 20.048], [3.204, 7.017, 21.893], [8.451, 4.255, 23.651], [8.515, 5.644, 19.28], [6.708, 7.015, 21.884], [1.466, 2.025, 18.24], [3.049, 4.389, 16.183], [1.472, 5.596, 19.382], [1.458, 1.443, 23.699], [3.206, 0.297, 23.274], [4.909, 1.866, 18.398], [8.45, 6.7, 23.71], [3.002, 8.425, 17.946], [4.666, 2.974, 20.056], [8.733, 3.004, 20.085], [3.21, 9.542, 21.692], [6.704, 5.549, 23.279], [8.452, 2.885, 22.178], [5.012, 5.672, 19.379], [3.216, 0.83, 17.834], [-0.305, 3.326, 18.022], [8.089, 2.164, 16.283], [6.703, 0.3, 23.278], [8.453, 8.135, 22.175], [5.899, 5.028, 13.633], [1.451, 4.252, 23.651], [8.458, 9.508, 23.643], [6.693, 8.001, 18.041], [8.608, 2.002, 18.395], [1.453, 8.133, 22.175], [-0.123, 8.413, 17.966], [-0.217, 0.777, 17.872], [3.356, 3.483, 18.0], [4.951, 1.448, 23.705], [4.953, 2.887, 22.177], [4.957, 8.133, 22.176], [1.447, 6.694, 23.705], [6.704, 9.545, 21.694], [10.199, 5.548, 23.281], [6.646, 9.646, 19.552], [1.49, 3.096, 19.982], [1.454, 2.885, 22.175], [3.201, 5.547, 23.282], [1.88, 5.974, 16.576], [8.452, 1.448, 23.704], [6.705, 4.293, 21.696], [-0.253, 9.742, 19.461], [8.101, 9.456, 15.31], [8.745, 7.75, 13.741], [3.29, 1.141, 15.008], [0.68, 3.781, 14.056], [3.106, 4.008, 14.268], [4.969, 9.547, 15.202], [3.898, 5.438, 12.576], [7.646, 3.806, 12.502], [4.925, 0.343, 19.765], [1.482, 0.343, 19.616], [3.189, 7.838, 15.527], [9.801, 0.574, 15.491], [6.57, 7.197, 15.046], [5.536, 8.681, 13.234], [4.486, 10.11, 10.585], [10.349, 6.093, 10.455], [9.15, 2.124, 13.458], [4.614, 5.686, 15.944]]}, "run_times": ["melt and quench of 2 cells with the learned potential PET-MAD, 64 runs (161 atoms): 2,506 to 7,075 s each on 4 vCPUs (AMD EPYC, Intel Xeon).", "r²SCAN relaxation, 128 runs (161 atoms): 135 to 1,122 s each on 16 vCPUs (AMD EPYC, Intel Xeon).", "HSE06 single point, 4 runs (161 atoms): 545 to 1,214 s each on 16 vCPUs (AMD EPYC, Intel Xeon)."]}